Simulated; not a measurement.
{"formula": "CeCuSb2", "space_group": "P4/nmm", "property": "electric field gradients and quadrupole couplings", "method": {"name": "r²SCAN", "program": "dft", "known_error": "In our tests on 74 crystals, none a known magnet or with a U, 83 quadrupole couplings lay typically 10% from the measured ones, but small ones can be far off, and in four salts with nearly degenerate d orbitals Fe's Mössbauer splittings were mostly 1.6 to 3 times too large."}, "notes": ["The gradients are for atoms at rest. Vzz is the tensor's principal value of largest size. A coupling is the size of eQVzz/h, for the isotope's tabulated quadrupole moment Q (Stone, IAEA, INDC(NDS)-0833, 2021). A site's number counts its element's sites in the structure's order.", "Spin–orbit coupling is left out, which can move the gradients at and beside Ce and Sb. In our tests it moved some heavy elements' by next to nothing, and Bi's in Bi₂Se₃ by over half.", "The gradients are those of the magnetic state, whose order, uneven filling of the orbitals or slight distortion can give a site a gradient or an asymmetry that the structure's symmetry forbids. Where it makes a site's atoms differ, the largest is given. An NQR line leaves out the hyperfine field of that order, which would split it.", "The remaining notes are on the crystal's structure and ground state.", "r²SCAN leaves the 4f electron of trivalent Ce at the Fermi level, which can make an insulator a metal. A partly filled 4f shell has several states in r²SCAN, and a calculation can end in one that is up to 0.1 eV per atom above the lowest.", "r²SCAN can give a metal moments that are too large, or that the real one lacks, and can choose the wrong order."], "caution": "Some of these results are doubtful; see the notes after them.", "values": {"sites": {"Ce": {"Vzz_1e21_V_per_m2": null}, "Cu": {"Vzz_1e21_V_per_m2": -0.28, "asymmetry": 0.12, "Vzz_axis": "along c", "isotope": "63Cu", "quadrupole_coupling_size_MHz": 1.48, "highest_NQR_line_MHz": 0.741}, "Sb1": {"Vzz_1e21_V_per_m2": -39.0, "asymmetry": 0.01, "isotope": "121Sb", "quadrupole_coupling_size_MHz": 513, "highest_NQR_line_MHz": 154}, "Sb2": {"Vzz_1e21_V_per_m2": 5.23, "asymmetry": 0.04, "isotope": "121Sb", "quadrupole_coupling_size_MHz": 68.7, "highest_NQR_line_MHz": 20.6}}}, "structure": {"origin_choice": 2, "cell": {"a": 4.358, "c": 10.228}, "sites": [["Ce", "2c", 0.25, 0.25, 0.2495], ["Cu", "2a", 0.75, 0.25, 0], ["Sb", "2b", 0.75, 0.25, 0.5], ["Sb", "2c", 0.25, 0.25, 0.8511]], "relaxed_in": "r²SCAN", "starting_structure": "a calculated one from the Materials Project"}, "ground_state": {"method": "r²SCAN", "program": "dft", "energy_above_hull_meV_per_atom": 0, "magnetic_order": "antiferromagnetic", "kind_of_order_is_decided_in_this_method": false}, "notes_on_the_results": {"notes": ["In 10²¹ V/m², Vzz comes out as +1.61 (asymmetry 0.01) at Ce. That isn't given as a value, since the f shell may be partly filled, and this calculation can't be relied on for which of its orbitals are filled.", "By Löwdin's projections, Cu's d orbitals hold 9.77 electrons, and dxy + dx²−y² − (dxz + dyz)/2 − dz² is +0.02, with z along the axis of Vzz. These counts move charge from anions to cations, so they compare only between sites with like neighbours, and to about 0.03 electron. A positive imbalance makes Vzz more positive, but uneven p orbitals, which aren't counted, often outweigh it.", "At Sb1 and Sb2, a coarser mesh of k-points may change the gradient by up to a quarter, or by 0.04 × 10²¹ V/m² where it is small.", "The remaining notes are on the crystal's structure and ground state.", "The magnetic order is undecided, since the lowest states are too close to rank with confidence.", "An earlier run with moments ended about 31 meV per atom below the ground state that is given, in a state of the electrons that the final runs didn't find again. So the crystal's energy is probably too high by about that, and the differences between its magnetic orders are in doubt."]}, "run_times": {"this_property": ["r²SCAN single point with electric field gradients, 2 runs (16 atoms, spin-polarised): 2.7 min (216 k-points) and 4.5 min (480 k-points) on 16 vCPUs (AMD EPYC).", "r²SCAN single point (16 atoms, 216 k-points, spin-polarised): 5.4 min on 16 vCPUs (AMD EPYC).", "Together these used 3.4 vCPU-hours."]}}